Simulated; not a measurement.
{"formula": "Na3SbSe3", "space_group": "P2_13", "property": "pair of antisites", "of": {"defect": "Na and Sb on each other's sites", "charge": 0}, "method": {"name": "r²SCAN+rVV10 supercell, relaxed in a fixed cell", "program": "dft", "known_error": "It wasn't checked against measurement; in our tests larger cells changed it by up to 0.52 eV, and may change it by more where the two atoms aren't neighbours or leave their sites."}, "notes": ["Two nearby atoms of unlike elements, from among Na and Sb, were exchanged in a supercell of 84 atoms that repeats every 12.6 Å, and all atoms were relaxed in the fixed cell.", "Only the neutral defect was calculated, though in a crystal with a gap a charged one may cost less.", "An element's sites are numbered in the order in which the structure lists them.", "The values leave out spin–orbit coupling.", "The remaining notes are on the crystal's structure and ground state.", "The gap in r²SCAN+rVV10 is typically 20 to 30% too narrow, by our tests."], "structure": {"cell": {"a": 8.923}, "sites": [["Na", "4a", 0.0822, 0.0822, 0.0822], ["Na", "4a", 0.3137, 0.3137, 0.3137], ["Na", "4a", 0.8231, 0.8231, 0.8231], ["Sb", "4a", 0.5364, 0.5364, 0.5364], ["Se", "12b", 0.0015, 0.7396, 0.1138]], "relaxed_in": "r²SCAN+rVV10", "starting_structure": "a calculated one from the Materials Project"}, "values": {"energy_to_exchange_two_nearby_atoms_eV": 0.42}, "ground_state": {"method": "r²SCAN+rVV10", "program": "dft", "energy_above_hull_meV_per_atom": 0, "magnetic_order": "none"}, "notes_on_the_results": {"notes": ["The cheapest pair is Na2–Sb (3.44 Å), whose exchange takes 0.42 eV.", "The mean distance to the atoms that were nearest to each site goes from 3.07 to 3.10 Å with Sb on Na2's site (6 Se, which end at 2.63 to 3.56 Å) and from 2.58 to 3.04 Å with Na on Sb's site (3 Se). Those atoms are each site's nearest before the swap, and needn't be so afterwards. The distances that shorten by 0.4 Å or more, to under 3.6 Å, are 3 Sb–Se from 3.18 to 2.63 Å and 3 Na–Se from 3.72 to 3.10 Å. In all, 1 Sb and 1 Na move by 0.8 to 0.9 Å.", "The crystal's gap in r²SCAN+rVV10 is 2.33 eV, and the swap leaves no level deep in it, and no free electrons or holes. Its filled levels lie up to about 0.1 eV above the valence band.", "A learned potential (PET-OMat) gave DFT its first guesses, and found no other low minimum by pushing the atoms around this pair, leaving aside any in which it goes back. Also relaxed: Na3–Sb (3.93 Å), 0.29 eV higher. Further pairs were relaxed only with that potential, which puts Na1–Sb (3.59 Å) and Na3–Sb (4.43 Å) higher, though it can misrank them."]}, "run_times": {"this_property": ["The learned potential PET-OMat, relaxations of a supercell with an antisite pair (84 atoms, 4 defect positions): 48 s on 16 vCPUs (AMD EPYC).", "r²SCAN+rVV10 relaxation in a fixed cell, 3 runs (84 atoms, 3 k-points): from 37 s (5 steps) to 59 s (7 steps) on 16 vCPUs (AMD EPYC), summing to 2.3 min.", "r²SCAN+rVV10 single point, 5 runs (84 atoms): from 32 s (9 k-points) to 60 s (3 k-points, spin-polarised) on 16 vCPUs (AMD EPYC), summing to 4.2 min.", "r²SCAN+rVV10 single point (28 atoms, 9 k-points): 24 s on 4 vCPUs (AMD EPYC).", "Together these used 2.0 vCPU-hours.", "Its runs, timed or not, include those on the perfect crystal."]}}